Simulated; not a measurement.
{"material": "amorphous Al₆₅Ta₂₈Hf₇ oxide", "family": "amorphous high-κ oxides", "design": {"base": "Al", "second": "Hf", "second_percent": 7, "third": "Ta", "third_percent": 28, "fourth": null, "fourth_percent": 0, "nitrogen": 0}, "nominal_atomic_percent": {"Al": 23.09, "Hf": 2.49, "O": 64.48, "Ta": 9.95}, "method": "One cell of this glass, which learned potentials quenched from the melt and DFT then relaxed. One cell's values scatter about the glass's. Springs kept the hot anions from pairing. So fast a quench leaves more disorder than a real glass has, and the composition may really crystallise or unmix. VASP then calculated the cells in r²SCAN+rVV10 at one k-point, without spin. A cell counts as relaxed if no force is over 0.15 eV/Å. A learned potential proposes how the ions follow a strain or a field, and directions in which it slides are pinned. That can leave one cell's modulus a fifth too high. The moduli are Voigt's averages, an upper bound. Neighbours are counted within 1.32 times the cation's usual distance to its three nearest anions, and their means are over the cations. The mean bond length averages each kind of bond's median. The formation energy is from the elements' crystals and molecules, whose runs had their own cutoff and k-meshes, with no correction. The electrons' responses are plain r²SCAN's. The spectrum is of independent electrons on a finer mesh, with the empty bands raised by HSE06's shift. Tauc's line is fitted where α is 30,000 to 200,000 per cm, and no gap is given where it ends well below the cells' lowest transitions. The index is at 633 nm, from ε∞ in a finite field, with that spectrum's dispersion.", "check_against_measurements": {"summary": "Against measurements on dense films and bulk glasses of oxides and oxynitrides, this method's mean error, and its root-mean-square error in a change, were: density 1% low and 5% (45 cases); Young's modulus 18% low and 21% (29 cases); index 1% high and 3% (34 cases); dielectric constant κ 3% low and 37% (76 cases); Tauc gap 13% low and 23% (31 cases, and 1 with no value). Over amorphous materials of all sorts, they were 1% high and 2% for 50 bond lengths, and 1% high and 13% for 53 coordination numbers. No formation energy or thermal conductivity was compared.", "properties": {"density": {"bar": "met", "least_change_taken_as_resolved": "12%"}, "Young's modulus": {"bar": "missed, with an error in a change of 21% (23% among films), against a bar of 11% and 64% for predicting no change", "least_change_taken_as_resolved": "26%"}, "refractive index": {"bar": "missed, with an error in a change of 4.1% among films, against a bar of 3.5% and 19% for predicting no change", "least_change_taken_as_resolved": "7%"}, "dielectric constant κ": {"bar": "missed, with an error in a change of 37% (45% among films), against a bar of 15% and 90% for predicting no change", "least_change_taken_as_resolved": "57%"}, "Tauc gap": {"bar": "missed, with an error in a change of 23%, against a bar of 9% and 39% for predicting no change", "least_change_taken_as_resolved": "26%"}, "mean bond length": {"bar": "missed, with an error in a change of 2.7% among films, against a bar of 2% and 22% for predicting no change", "least_change_taken_as_resolved": "4%"}, "mean coordination number": {"bar": "missed, with an error in a change of 13% (15% among films), against a bar of 10% and 69% for predicting no change", "least_change_taken_as_resolved": "17%"}}}, "atoms_in_the_cell": {"Al": 22, "Hf": 3, "O": 64, "Ta": 10}, "density_g_per_cm3": 5.309, "youngs_modulus_gpa": 107.264, "mean_coordination": 4.886, "mean_bond_length_angstrom": 1.876, "formation_energy_ev_per_atom": -3.18, "static_dielectric_constant": 9.145, "refractive_index": 1.81, "tauc_gap_ev": 5.265, "bulk_modulus_gpa": 77.063, "shear_modulus_gpa": 42.296, "electronic_dielectric_constant": 3.195, "hse06_gap_between_levels_at_gamma_ev": 4.6, "failures": [], "structure_from_the_learned_potential": {"cubic_cell_side_angstrom": 10.775, "positions_angstrom": {"Al": [[1.412, 8.482, 8.841], [1.526, 1.328, 1.015], [7.777, 0.947, 5.997], [5.741, 7.093, 2.103], [8.977, 0.008, 3.363], [4.52, 0.668, 10.455], [0.95, 2.685, 8.621], [5.707, 9.844, 7.712], [10.116, 4.547, 5.216], [7.206, 7.873, 8.833], [1.597, 7.15, 0.505], [10.742, 2.695, 2.762], [4.426, 8.391, 10.333], [5.588, 1.867, 8.037], [3.317, 2.988, 10.105], [5.134, 1.854, 4.921], [9.318, 1.583, 10.535], [7.871, 3.048, 3.715], [2.827, 6.419, 2.838], [3.132, 3.43, 2.686], [4.29, 5.382, 0.357], [7.681, 8.715, 5.669]], "Hf": [[2.872, 0.656, 7.357], [1.188, 9.485, 3.156], [4.368, 5.123, 4.757]], "O": [[2.944, 1.283, 0.014], [4.382, 3.143, 3.985], [9.437, 10.627, 10.453], [9.869, 7.036, 1.59], [3.521, 4.846, 9.529], [9.727, 9.485, 2.337], [2.762, 5.925, 1.116], [2.131, 9.954, 8.325], [6.724, 0.613, 7.346], [8.976, 4.382, 6.523], [1.77, 2.331, 2.493], [6.898, 3.554, 2.381], [6.142, 8.203, 5.054], [8.084, 10.307, 4.926], [5.969, 4.75, 0.006], [2.745, 7.952, 10.098], [9.359, 1.516, 6.246], [10.077, 2.814, 9.453], [2.765, 2.434, 8.453], [3.089, 9.712, 3.665], [4.696, 0.267, 8.692], [9.101, 1.887, 3.208], [0.933, 4.291, 7.869], [8.808, 4.761, 0.377], [7.306, 8.923, 7.382], [8.898, 4.577, 3.854], [3.54, 4.931, 6.551], [0.416, 8.391, 10.488], [5.519, 8.501, 8.961], [6.225, 5.102, 5.539], [10.537, 1.981, 1.039], [1.304, 10.491, 1.519], [4.366, 9.7, 6.451], [1.535, 3.229, 10.437], [5.069, 7.06, 0.487], [0.658, 5.812, 10.351], [7.348, 6.593, 2.341], [1.649, 7.68, 2.306], [7.317, 6.24, 8.229], [0.4, 5.839, 5.569], [7.694, 2.159, 10.748], [4.837, 9.877, 0.468], [2.57, 4.845, 3.61], [3.981, 3.626, 1.084], [6.596, 3.325, 7.878], [0.939, 8.693, 5.099], [10.686, 0.183, 4.162], [1.968, 7.058, 7.723], [0.782, 1.367, 7.472], [5.23, 0.296, 4.044], [7.459, 10.628, 2.285], [5.299, 8.665, 2.749], [10.629, 8.321, 7.882], [5.303, 1.355, 1.316], [9.035, 7.649, 5.516], [0.253, 3.094, 4.632], [5.08, 2.357, 9.8], [6.933, 2.202, 4.968], [4.693, 5.937, 2.855], [4.563, 1.853, 6.557], [2.175, 0.866, 5.473], [10.711, 4.365, 2.014], [8.127, 8.189, 10.313], [3.51, 7.153, 4.635]], "Ta": [[7.272, 4.803, 7.069], [4.382, 8.844, 4.742], [8.867, 5.617, 2.057], [9.572, 8.948, 0.468], [0.002, 7.588, 6.18], [6.239, 3.074, 0.674], [2.463, 5.308, 7.986], [0.35, 1.404, 5.576], [10.694, 4.224, 0.069], [5.667, 10.511, 2.284]]}}, "structure_relaxed_by_dft": {"cubic_cell_side_angstrom": 10.742, "positions_angstrom": {"Al": [[1.376, 8.484, 8.828], [1.491, 1.358, 0.959], [7.773, 0.949, 5.985], [5.721, 7.058, 2.099], [8.94, 0.003, 3.35], [4.529, 0.668, 10.441], [0.944, 2.63, 8.584], [5.708, 9.815, 7.698], [10.129, 4.56, 5.206], [7.177, 7.842, 8.821], [1.554, 7.086, 0.498], [10.696, 2.671, 2.756], [4.378, 8.362, 10.294], [5.594, 1.872, 8.03], [3.301, 2.975, 10.079], [5.132, 1.866, 4.926], [9.257, 1.551, 10.488], [7.854, 3.062, 3.72], [2.794, 6.401, 2.842], [3.109, 3.418, 2.689], [4.242, 5.371, 0.365], [7.696, 8.68, 5.67]], "Hf": [[2.897, 0.643, 7.332], [1.235, 9.496, 3.125], [4.328, 5.113, 4.762]], "O": [[2.954, 1.269, 0.032], [4.361, 3.131, 3.978], [9.399, 10.572, 10.415], [9.889, 6.971, 1.566], [3.474, 4.828, 9.51], [9.675, 9.42, 2.356], [2.706, 5.868, 1.132], [2.196, 9.911, 8.349], [6.716, 0.612, 7.322], [8.979, 4.381, 6.501], [1.747, 2.322, 2.465], [6.918, 3.587, 2.368], [6.132, 8.184, 5.076], [8.074, 10.277, 4.918], [5.927, 4.765, 10.741], [2.717, 7.855, 10.039], [9.357, 1.517, 6.222], [10.027, 2.769, 9.398], [2.761, 2.421, 8.428], [3.163, 9.722, 3.549], [4.717, 0.276, 8.682], [9.058, 1.883, 3.197], [0.908, 4.219, 7.789], [8.751, 4.741, 0.348], [7.301, 8.897, 7.378], [8.9, 4.57, 3.852], [3.5, 4.976, 6.572], [0.401, 8.328, 10.443], [5.489, 8.47, 8.936], [6.199, 5.058, 5.517], [10.455, 1.992, 1.017], [1.235, 10.48, 1.463], [4.349, 9.694, 6.446], [1.502, 3.145, 10.411], [5.011, 7.041, 0.501], [0.677, 5.742, 10.23], [7.34, 6.593, 2.32], [1.646, 7.679, 2.291], [7.287, 6.223, 8.2], [0.454, 5.848, 5.538], [7.648, 2.138, 10.691], [4.796, 9.834, 0.482], [2.541, 4.827, 3.62], [3.966, 3.614, 1.088], [6.62, 3.304, 7.874], [0.992, 8.726, 5.08], [10.674, 0.208, 4.101], [1.819, 7.044, 7.664], [0.807, 1.301, 7.448], [5.25, 0.297, 4.084], [7.423, 10.589, 2.28], [5.322, 8.623, 2.769], [10.573, 8.449, 7.84], [5.3, 1.359, 1.32], [9.06, 7.627, 5.521], [0.269, 3.093, 4.612], [5.061, 2.368, 9.774], [6.926, 2.219, 4.975], [4.672, 5.906, 2.85], [4.561, 1.875, 6.558], [2.203, 0.848, 5.432], [10.667, 4.332, 1.978], [8.072, 8.148, 10.32], [3.497, 7.146, 4.614]], "Ta": [[7.266, 4.784, 7.041], [4.388, 8.835, 4.731], [8.839, 5.581, 2.055], [9.535, 8.902, 0.491], [0.081, 7.606, 6.188], [6.217, 3.091, 0.669], [2.384, 5.299, 7.991], [0.374, 1.395, 5.547], [10.611, 4.183, 0.039], [5.622, 10.475, 2.303]]}}, "run_times": ["melt and quench on the learned potential PET-MAD-S 1.6 (with VASP's single points, to correct its pressure), 6 runs (99 to 101 atoms): 6,914 to 9,198 s each on 4 vCPUs (AMD EPYC).", "r²SCAN+rVV10 relaxation in VASP, 6 runs (99 to 101 atoms): 324 to 535 s each on 16 vCPUs (AMD EPYC, Intel Xeon).", "r²SCAN response to a field in VASP, 4 runs (99 to 101 atoms): 931 to 2,385 s each on 16 vCPUs (AMD EPYC, Intel Xeon).", "r²SCAN+rVV10 force constants in VASP, 4 runs (99 to 101 atoms): 547 to 1,205 s each on 16 vCPUs (AMD EPYC, Intel Xeon).", "r²SCAN+rVV10 elastic constants in VASP, 6 runs (99 to 101 atoms): 655 to 1,349 s each on 16 vCPUs (AMD EPYC, Intel Xeon).", "HSE06 levels in VASP, 4 runs (99 to 101 atoms): 144 to 292 s each on 16 vCPUs (AMD EPYC).", "r²SCAN optical spectrum in VASP, 4 runs (99 to 101 atoms): 625 to 1,012 s each on 16 vCPUs (AMD EPYC)."]}